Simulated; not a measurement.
{"formula": "YGe", "space_group": "Cmcm", "property": "relaxed structure and formation energy", "method": {"name": "r²SCAN", "program": "dft", "known_error": "On alloys and other crystals with few anions or none in our tests, it missed measured formation enthalpies by 0.05 eV per atom and volumes by 1.5% on average. Its competing phases and elements may have used one too. Put on one zero, their energies agreed within 0.13 meV per atom in nine of ten, but about one magnetic run in fifty ended in another state."}, "notes": ["A learned potential took the relaxation's first steps, and DFT finished it. No distortion of lower symmetry was looked for, except any that an order of spins or orbitals brings, so the crystal may be unstable against one.", "The hull is built from a list of measured and predicted phases of these elements, in the same method. Most of those were relaxed by a learned potential and then loosely by DFT, which in a few left the potential's cell as it was.", "In our tests the cohesive energies of 22 transition metals missed by 0.4 eV per atom on average, and a compound carries its elements' errors in proportion.", "The states at the Fermi level are averaged over about 0.1 eV.", "A label such as Y1 counts that element's sites, in the structure's order.", "A crystal with this formula and space group has been made, but this one began from another, predicted structure, and needn't have the same arrangement of atoms.", "The formation energy is relative to hcp Y (ferromagnetic in r²SCAN, unlike the real metal; the moments lower that metal by about 40 meV per Y atom) and diamond Ge."], "caution": "Some of these results are doubtful; see the notes after them.", "structure": {"cell": {"a": 4.314, "b": 13.108, "c": 6.464}, "sites": [["Y", "4c", 0, 0.0469, 0.25], ["Y", "4c", 0, 0.7769, 0.25], ["Ge", "8f", 0, 0.3975, 0.0471]], "relaxed_in": "r²SCAN", "before_relaxation": {"source": "a calculated one from the Alexandria database", "space_group": "Cmcm", "cell": {"a": 4.312, "b": 13.173, "c": 6.497}, "sites": [["Y", "4c", 0, 0.0466, 0.25], ["Y", "4c", 0, 0.7762, 0.25], ["Ge", "8f", 0, 0.3972, 0.047]]}}, "values": {"formation_energy_eV_per_atom": -0.949, "energy_above_hull_meV_per_atom": 28, "cohesive_energy_eV_per_atom": 4.95, "band_gap_eV": 0.0, "states_at_fermi_level_per_eV_per_atom": 0.46, "unenhanced_sommerfeld_coefficient_mJ_per_K2_per_mol_of_atoms": 1.08, "density_g_per_cm3": 5.87, "volume_Å3_per_atom": 22.85, "magnetic_order": "ferromagnetic", "kind_of_order_is_decided_in_this_method": false, "net_moment_μB_per_formula_unit": 0.09, "dimensions_of_bonding": 3, "is_polar": false, "nearest_neighbours_Å": {"Ge–Ge": 2.62, "Y–Ge": 2.98}, "neighbours": {"Y1": "8 Ge (4 at 2.98 and 4 at 3.20 Å) and 5 Y (2 at 3.46, 1 at 3.54 and 2 at 3.71 Å)", "Y2": "6 Ge (4 at 2.98 and 2 at 2.99 Å) and 3 Y (1 at 3.54 and 2 at 3.71 Å)", "Ge": "2 Ge at 2.62 and 2.76 Å and 7 Y (4 at 2.98, 1 at 2.99 and 2 at 3.20 Å)"}, "lowest_mixture_of_other_formulas": [{"formula": "Y11Ge10", "space_group": "I4/mmm", "share_of_atoms": 0.75, "formation_energy_eV_per_atom": -0.965, "structure_is_from": "the Materials Project"}, {"formula": "Y3Ge4", "space_group": "Cmcm", "share_of_atoms": 0.25, "formation_energy_eV_per_atom": -0.868, "structure_is_from": "the Materials Project"}], "energy_above_that_mixture_meV_per_atom": -8}, "notes_on_the_results": {"notes": ["Its moments are too faint for the states to be ranked, so the kind of order isn't decided.", "The crystal lies 28 meV per atom above another structure of this formula, one from the Materials Project in space group Cmcm too but with its atoms arranged differently. That structure has a formation energy of −0.977 eV per atom and 22.7 Å³ per atom, and is listed with 4 atoms in its primitive cell. On its own mesh of k-points, that structure's gap is zero in r²SCAN.", "The relaxed crystal is itself among the listed phases.", "DFT often gives a metal weak moments that the real one lacks, so this one's may not be real."]}, "run_times": {"relaxation_and_ground_state": ["The learned potential PET-MAD, first guess at the structure, which DFT may not use (8 atoms): 13 s on 4 vCPUs (Intel Xeon).", "r²SCAN single point, 7 runs (8 atoms): from 11 s (192 k-points, light settings) to 33 s (192 k-points, spin-polarised, light settings) on 4 vCPUs (AMD EPYC), summing to 2.8 min.", "r²SCAN single point, 3 runs (spin-polarised): from 10 s (16 atoms, 96 k-points, light settings) to 18 s (8 atoms, 480 k-points) on 16 vCPUs (AMD EPYC), summing to 42 s.", "r²SCAN relaxation (8 atoms, 192 k-points, spin-polarised, 6 steps): 20 s on 16 vCPUs (AMD EPYC).", "r²SCAN single point with band energies (8 atoms, 480 k-points, bands at 214 k-points, spin-polarised): 28 s on 16 vCPUs (AMD EPYC).", "Together these used 36 vCPU-minutes."]}}